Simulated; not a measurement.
{"formula": "MnFe(BO3)2", "space_group": "P-1", "property": "orbital make-up of the electronic states", "method": {"name": "r²SCAN+U (U = 1.7 eV on Mn and 2.5 eV on Fe), with Löwdin's projections of the states", "program": "our DFT code", "known_error": "In our tests on eleven compounds of Cr to Ni, VASP's U, which acts on other orbitals than our DFT code's, gave the d states 1 to 9 points more of the valence edge, in one made the lowest empty state another band's, and moved the d states' centre up by up to 0.4 eV and the anion's p down by up to 0.6 in the five where those were compared, while another choice of orbitals often changes a share by 10 to 60% of itself."}, "notes": ["Our DFT code projects the states on free atoms' orbitals, made orthogonal by Löwdin's method, and our own script averages over energy, so counts and shares are approximate.", "A shell's centre is the mean energy of the middle 80% of its filled states, over all its element's atoms, and its marks are the means around their 10% and 90% points. Its count includes its share of the bonds, so a formally empty shell has one too.", "What a shell has below the lowest energy that is counted, as in the 2s bands of N, O and F, is left out, so its count can be short.", "Energies are from the valence-band top, and states are counted down to −12 eV. A shell may have gaps between its marks, so its centre is a mean and needn't be a level. Weight in a distant band can pull a mark far out, and the centre too.", "The U lowers the filled states of the shell that it acts on and raises the empty ones, so these figures depend on its size.", "The shares of the highest filled and the lowest empty state are means over any states that are degenerate with them. Those within 0.3 eV can differ, since a flatter band nearby can outweigh that state.", "The rest of the states lies in shells that aren't named, such as most elements' outer s, or in no orbital, as between the atoms. Most metals' empty p shells aren't projected on, so their neighbours' counts and shares take in part of that weight.", "The remaining notes are on the crystal's structure and ground state.", "In our tests on oxides, the gap in r²SCAN with a U missed measured ones by 0.5 eV on average, and was about as often too wide as too narrow.", "r²SCAN+U can choose the wrong magnetic order, or give one to a crystal that really has none.", "With a U, an order of the d orbitals can distort a crystal far more than it really does."], "caution": "The crystal's structure or ground state is in some doubt; see the notes after the results.", "structure": {"cell": {"a": 4.577, "b": 4.613, "c": 5.45, "alpha": 89.64, "beta": 66.17, "gamma": 61.84}, "sites": [["Mn", "1a", 0, 0, 0], ["Fe", "1g", 0, 0.5, 0.5], ["B", "2i", 0.488, 0.7596, 0.2478], ["O", "2i", 0.1981, 0.0521, 0.2423], ["O", "2i", 0.2102, 0.236, 0.7552], ["O", "2i", 0.4762, 0.471, 0.2603]], "relaxed_in": "r²SCAN+U (U = 1.7 eV on Mn and 2.5 eV on Fe)", "starting_structure": "a calculated one from the Open Quantum Materials Database"}, "values": {"filled_shells": {"Mn 3d": {"electrons_per_atom": 4.9, "centre_eV": -3.9, "lower_mark_eV": -6.5, "upper_mark_eV": -1.2}, "Fe 3d": {"electrons_per_atom": 5.6, "centre_eV": -6.52, "lower_mark_eV": -8.1, "upper_mark_eV": -2.6}, "B 2p": {"electrons_per_atom": 1.0, "centre_eV": -5.65, "lower_mark_eV": -7.4, "upper_mark_eV": -2.8}, "O 2p": {"electrons_per_atom": 5.0, "centre_eV": -4.03, "lower_mark_eV": -7.3, "upper_mark_eV": -1.4}}, "shares_within_0.3_eV_of_the_valence_band_top_percent": {"O 2p": 56, "Mn 3d": 36, "Fe 3d": 3, "B 2p": 1, "the rest": 5}, "shares_within_0.3_eV_of_the_conduction_band_bottom_percent": {"Mn 3d": 44, "Fe 3d": 30, "O 2p": 18, "B 2p": 3, "the rest": 6}, "shares_of_the_highest_filled_state_percent": {"O 2p": 65, "Mn 3d": 32, "the rest": 3}, "shares_of_the_lowest_empty_state_percent": {"Mn 3d": 45, "Fe 3d": 33, "O 2p": 13, "B 2p": 3, "the rest": 6}, "other_spins_edge_below_the_valence_band_top_eV": 0.56, "other_spins_edge_above_the_conduction_band_bottom_eV": 2.63, "top_and_bottom_have_opposite_spins": false}, "ground_state": {"method": "r²SCAN+U", "program": "our DFT code", "energy_above_hull_meV_per_atom": 10, "magnetic_order": "ferrimagnetic"}, "notes_on_the_results": {"notes": ["The remaining notes are on the crystal's structure and ground state.", "The crystal's relaxation began in space group R-3 with 10 atoms in the primitive cell, and didn't keep that symmetry.", "The electrons with a U may settle in several states, and this is the lowest that a search found in this cell."]}, "run_times": {"this_property": ["Our DFT code, r²SCAN+U single point with density of states (10 atoms, 384 k-points, 2,688-point k-mesh for the density of states, spin-polarised): 80 s on 16 vCPUs (AMD EPYC)."]}}